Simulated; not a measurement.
{"formula": "Pd4Au5In", "space_group": "P-1", "property": "electric field gradients and quadrupole couplings", "method": {"name": "r²SCAN", "program": "our DFT code", "known_error": "These runs use's own PAW data, which differ from the ground state's."}, "notes": ["The gradients are for atoms at rest. Vzz is the tensor's principal value of largest size. A coupling is the size of eQVzz/h, for the isotope's tabulated quadrupole moment Q (Stone, IAEA, INDC(NDS)-0833, 2021). A site's number counts its element's sites in the structure's order.", "Spin–orbit coupling is left out, which can move the gradients at and beside Au and In. In our tests it moved some heavy elements' by next to nothing, and Bi's in Bi₂Se₃ by over half."], "caution": "Some of these results are doubtful; see the notes after them.", "values": {"sites": {"Pd1": {"Vzz_1e21_V_per_m2": 2.79, "asymmetry": 0.4, "isotope": "105Pd", "quadrupole_coupling_size_MHz": 44.6, "highest_NQR_line_MHz": 13.0}, "Pd2": {"Vzz_1e21_V_per_m2": 3.74, "asymmetry": 0.17, "isotope": "105Pd", "quadrupole_coupling_size_MHz": 59.7, "highest_NQR_line_MHz": 17.8}, "Au1": {"Vzz_1e21_V_per_m2": 13.5, "asymmetry": 0.27, "Vzz_axis": "at 83° to its shortest bond (to Au)", "isotope": "197Au", "quadrupole_coupling_size_MHz": 179, "highest_NQR_line_MHz": 90.5}, "Au2": {"Vzz_1e21_V_per_m2": 3.34, "asymmetry": 0.37, "Vzz_axis": "along its bonds to Au and In", "isotope": "197Au", "quadrupole_coupling_size_MHz": 44.1, "highest_NQR_line_MHz": 22.5}, "Au3": {"Vzz_1e21_V_per_m2": 3.67, "asymmetry": 0.41, "Vzz_axis": "at 56° to its shortest bond (to Pd)", "isotope": "197Au", "quadrupole_coupling_size_MHz": 48.6, "highest_NQR_line_MHz": 25.0}, "In": {"Vzz_1e21_V_per_m2": 5.75, "asymmetry": 0.86, "isotope": "115In", "quadrupole_coupling_size_MHz": 107, "highest_NQR_line_MHz": 16.8}}}, "structure": {"cell": {"a": 4.802, "b": 5.715, "c": 6.569, "alpha": 76.12, "beta": 74.31, "gamma": 77.83}, "sites": [["Pd", "2i", 0.1952, 0.7959, 0.6057], ["Pd", "2i", 0.399, 0.6006, 0.197], ["Au", "1a", 0, 0, 0], ["Au", "2i", 0.2047, 0.3019, 0.5933], ["Au", "2i", 0.4018, 0.0969, 0.2054], ["In", "1c", 0, 0.5, 0]], "relaxed_in": "r²SCAN", "starting_structure": "a calculated one from the Alexandria database"}, "ground_state": {"method": "r²SCAN", "program": "our DFT code", "energy_above_hull_meV_per_atom": 15, "magnetic_order": "none"}, "notes_on_the_results": {"notes": ["By Löwdin's projections in our DFT code, Au1's d orbitals hold 9.72 electrons, and dxy + dx²−y² − (dxz + dyz)/2 − dz² is +0.04, with z along the axis of Vzz; Au2's d orbitals hold 9.74 electrons, and dxy + dx²−y² − (dxz + dyz)/2 − dz² is +0.02, with z along the axis of Vzz; Au3's d orbitals hold 9.74 electrons, and dxy + dx²−y² − (dxz + dyz)/2 − dz² is +0.01, with z along the axis of Vzz. These counts move charge from anions to cations, so they compare only between sites with like neighbours, and to about 0.03 electron. A positive imbalance makes Vzz more positive, but uneven p orbitals, which aren't counted, often outweigh it.", "The gradient at Pd1 and Pd2 is what is left of large parts that cancel. In our repeats of gradients over 0.3 × 10²¹ V/m² that passed our other checks, our DFT code's and VASP's sizes differed by over a quarter at 3 of 36 sites of Pd.", "The gradient at Au1, Au2 and Au3 is less sure than the known error says. Those of linear gold(I) were 11 to 38% too small, and those of square-planar gold(III) up to 1.9 mm/s off, most of all where the measured one is near zero.", "At Pd1, Pd2 and In, a coarser mesh of k-points may change the gradient by up to a quarter, or by 0.04 × 10²¹ V/m² where it is small.", "Where the asymmetry is near 1, Vzz's sign and axis say little."]}, "run_times": {"this_property": ["Our DFT code, r²SCAN single point with electric field gradients (10 atoms, 2,431 k-points): 3.8 min on 16 vCPUs (Intel Xeon).", "Our DFT code, r²SCAN single point with electric field gradients on a coarser k-mesh as a check (10 atoms, 1,210 k-points): 37 s on 16 vCPUs (Intel Xeon).", "Our DFT code, r²SCAN single point (10 atoms, 560 k-points): 34 s on 16 vCPUs (AMD EPYC).", "Together these used 80 vCPU-minutes."]}}